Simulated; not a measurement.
{"step": "AlH(Cp)* → AlH* + (Cp)*", "abbreviations": {"Cp": "cyclopentadienyl, C5H5"}, "face": "RhAl(110)", "about": "Part of a network of reactions for the thermal atomic layer deposition of RhAl on itself. The slab was cut from the crystal at rev-vdW-DF2's lattice (a = 2.990 Å), and is 6.4 Å thick, with its lowest 50% of atoms held and Al and Rh outermost. In rev-vdW-DF2 it had the lowest surface energy of 8 endings of 5 low-index faces that aren't polar, each in its smallest cell, at chemical potentials midway between those of the film's equilibria with its two neighbouring solids. In rev-vdW-DF2's tests of this slab with Cl, CO and an adatom, a finer k-mesh than the energies' moved an energy of adsorption by up to 0.04 eV (2.3%), a wider cell (where the site was the same) by 0.009 eV (0.5%), and more held layers by 0.06 eV (3.7%), where the percentages are of those energies' mean size.", "method": "Plane-wave PAW DFT in our DFT code. rev-vdW-DF2 made the structures and vibrations, from starts that learned potentials proposed, and r²SCAN+rVV10, optB88-vdW and RPBE are single points on those structures. optB88-vdW is close kin to rev-vdW-DF2, so their agreement shows little, and RPBE has no dispersion, so it binds large fragments too weakly. A star marks what is adsorbed. Each fragment is alone in its cell on a clean face, where a film that grows is crowded and rough. Energies are electronic, with no zero-point energy unless they say so. The slab is Al32Rh32, with its lowest 32 atoms held, in a cell of 1.01 nm² by 22.5 Å, with a dipole correction. Its k-mesh is 2×2 shifted for structures and 3×3 for energies, which are extrapolated from a Gaussian smearing of 0.2 eV. Each energy had a search for lower electronic states. rev-vdW-DF2's also tested for a magnet, and the other methods have spin only where it found one. Wavenumbers are with the slab held still, so by the reduced mass the stretch of a bond to one of its atoms is too low, by up to about half where that atom is much the lighter. Reactants and products are each at their lowest found, and apart, from runs that aren't among those timed here. Atoms count as bonded within 1.22 times the sum of their covalent radii plus 0.1 Å, and hollows of different stacking aren't told apart.", "search": "The learned potential PET-MAD began 32 scans, and refined the lowest, which it also tried at 24 other places. Another learned potential climbed from 32 copies of the lowest tops. DFT tried 3 of the lowest paths, and a lower one may exist. Moves between sites and conformers are taken to be faster than the step. One calculator jumped between all these structures, which is the likely cause of any warning on its trajectory's energy.", "known_errors": ["Against 15 barriers of small molecules on Ru, Rh, Ir and NiAl, derived from measurements (three are those of functionals that match molecular beams, one of them RPBE), the mean absolute error was 0.41 eV (46% of the mean size) in rev-vdW-DF2, 0.50 (55%) in r²SCAN+rVV10, 0.35 (39%) in optB88-vdW and 0.16 (18%) in RPBE. On average rev-vdW-DF2 put the 7 from the gas 0.56 eV (77%) too low, the 5 splittings on the surface 0.29 eV (31%) too low and the 3 recombinations 0.28 eV (22%) too high. In rev-vdW-DF2, 29 differences between them of over 0.2 eV (0.87 on average) were 58% off, and 86% had the right sign. So rev-vdW-DF2 missed our pass mark (0.2 eV and 25%, with differences under 50% off and 85% right in sign). RPBE met it. Trends between faces are barely tested. No measured case had a halogen, a precursor or a large ligand, or was on Mo or a silicide.", "In all 26 whole reactions that were checked against tabulated enthalpies (of metal halides, carbonyls and RuO₄), all four methods put the way from the gaseous precursor to the film too far uphill, by a mean 1.6 to 1.9 eV a molecule (47% to 57% of the mean size). Their spread doesn't show this error, and how it's shared among the steps is unknown.", "A random 162 steps were searched again on PET-MAD alone, about three times as hard and from another seed. In rev-vdW-DF2 its top was over 0.1 eV lower (about 14% of a typical barrier) in 24, and that much higher in 11. Only 10 of the lower ones were converged saddles that lead to the products, and those were at most 0.5 eV lower.", "As a test of the program alone, VASP made r²SCAN+rVV10 single points on the same structures for 1099 steps of smaller fragments without spin. Its barriers differed from our DFT code's by a mean 0.004 eV (0.6% of their mean size), and by at most 0.03."], "outcome": "The top is a saddle that was converged on DFT's forces, with a negative curvature along its mode. DFT relaxations from its two sides gave the structures before and after it. Those could stop at 0.05 eV/Å, so either may be a shelf and no true minimum.", "top_above_the_reactants_eV": {"rev-vdW-DF2": 0.27, "r²SCAN+rVV10": 0.35, "optB88-vdW": 0.22, "RPBE": 0.19, "range": "0.16 eV, 62% of their mean size (0.13 eV without RPBE)"}, "reaction_energy_eV": {"rev-vdW-DF2": 0.07, "r²SCAN+rVV10": 0.17, "optB88-vdW": 0.0, "RPBE": -0.07, "range": "0.24 eV, of values near zero (0.17 eV without RPBE)", "signs": "differ, but only by RPBE's"}, "rates": {"about": "By transition-state theory, at kT/h over the highest in free energy of the top and the two sides, with no tunnelling, diffusion or count of equivalent paths. Where two fragments meet, a constant is per site, and is to be multiplied by both coverages. The adsorbate's atoms vibrate harmonically on a rigid slab, with imaginary modes and those under 50 cm⁻¹ raised to that, which understates the entropy of what is loosely bound.", "°C": [200, 300, 400], "forward": {"rev-vdW-DF2_zero_point_change_to_the_top_eV": -0.02, "rev-vdW-DF2_prefactor_over_the_top_at_300_°C_per_s": "1.9e+13", "log10_rate_constant_per_s": {"rev-vdW-DF2": [10.5, 11.0, 11.4], "r²SCAN+rVV10": [9.7, 10.3, 10.8], "optB88-vdW": [11.1, 11.5, 11.8], "RPBE": [11.4, 11.8, 12.0], "range": [1.7, 1.5, 1.2], "range_without_RPBE": [1.4, 1.2, 1.0]}}, "backward": {"rev-vdW-DF2_zero_point_change_to_the_top_eV": -0.01, "rev-vdW-DF2_prefactor_over_the_top_at_300_°C_per_s": "1.5e+12", "log10_rate_constant_per_s": {"rev-vdW-DF2": [10.2, 10.5, 10.8], "r²SCAN+rVV10": [10.3, 10.6, 10.9], "optB88-vdW": [9.9, 10.3, 10.6], "RPBE": [9.5, 10.0, 10.3], "range": [0.8, 0.6, 0.6], "range_without_RPBE": [0.4, 0.3, 0.3]}}}, "in_rev-vdW-DF2": {"apart": {"AlH(Cp)*": "Al to 2 Al and 2 Rh; C to 1 Al; C to 1 Rh (×4)", "AlH*": "Al to 2 Al and 2 Rh", "(Cp)*": "C to 1 Rh (×3)"}, "along_the_path": {"before": {"eV_against_the_top_on_the_structures_mesh": -0.24, "parting_Al1–C2_Å": 2.28, "bonded": "Al to 2 Al and 2 Rh; C to 1 Al; C to 1 Rh (×4)"}, "top": {"eV_against_the_top_on_the_structures_mesh": 0.0, "parting_Al1–C2_Å": 2.76, "bonded": "Al to 2 Al and 2 Rh; C to 1 Al; C to 1 Rh (×3)"}, "after": {"eV_against_the_top_on_the_structures_mesh": -0.12, "parting_Al1–C2_Å": 3.07, "bonded": "Al to 2 Al and 2 Rh; C to 1 Rh (×2); C to 1 Al and 1 Rh"}}, "at_the_top": {"bonds_to_the_slab_Å": {"Al1–Rh(s)": [2.45, 2.46], "Al1–Al(s)": [2.78, 2.88], "C2–Al(s)": [2.55], "C6–Rh(s)": [2.29], "C8–Rh(s)": [2.34], "C10–Rh(s)": [2.34]}, "own_bonds_Å": {"C2–C4": 1.42, "C4–C6": 1.43, "C6–C8": 1.47, "C2–C10": 1.46, "C8–C10": 1.44, "Al1–H12": 1.6}, "bader_charge_e": 0.51, "bader_charges_e": {"Al1": 1.75, "C2": -0.3, "C4": -0.07, "C6": -0.12, "C8": -0.18, "C10": -0.11}, "work_function_eV": {"clean": 5.05, "with_it": 4.49}, "d_band_centre_of_the_bonded_atoms_when_clean_eV": -1.61, "largest_move_of_a_slab_atom_Å": 0.15, "wavenumbers_cm-1": "131i 100 115 131 146 160 258 265 316 427 530 565 572 705 742 773 775 808 867 879 949 962 1021 1033 1045 1223 1284 1295 1360 1380 1829 3041 3060 3092 3110 3116", "structure_Å": "Al1 0.00 0.00 1.82; C2 2.05 -1.71 2.51; H3 1.23 -1.40 3.17; C4 3.29 -1.03 2.45; H5 3.45 0.01 2.73; C6 4.33 -1.94 2.10; H7 5.36 -1.80 2.43; C8 3.72 -3.27 2.01; H9 4.26 -4.18 2.30; C10 2.30 -3.12 2.21; H11 1.66 -3.93 2.57; H12 -0.24 0.20 3.39; Al(s) -1.76 1.27 -0.08; Al(s) 1.75 -1.22 0.03; Rh(s) -0.85 -1.19 -0.15; Rh(s) 0.86 1.21 -0.14; Rh(s) 4.34 -1.22 -0.08; Rh(s) 2.66 -3.63 -0.04"}}, "notes_on_the_results": {"doubts": ["AlH(Cp)* has a ring that lies on the slab, and holds its Al by only one carbon, so it's well on the way to splitting."]}, "run_times": ["a search for a fragment's poses with the learned potential PET-MAD (76 atoms): 651 s on 16 vCPUs (Intel Xeon).", "a search for a step's saddles with the learned potential PET-MAD (76 atoms): 1,364 s on 16 vCPUs (AMD EPYC).", "rev-vdW-DF2 search for a saddle and its ends in our DFT code, with the learned potential PET-MAD choosing the steps, 2 runs (76 atoms): 180 to 1,340 s each on 16 vCPUs (AMD EPYC).", "rev-vdW-DF2 relaxation of a slab in our DFT code (64 atoms): 21 s on 16 vCPUs (AMD EPYC).", "rev-vdW-DF2 single point on a slab in our DFT code, with a search for lower electronic states, 3 runs (64 to 76 atoms): 12 to 228 s each on 16 vCPUs (AMD EPYC, Intel Xeon).", "r²SCAN+rVV10 single point on a slab in our DFT code, with a search for lower electronic states, 2 runs (64 to 76 atoms): 55 to 75 s each on 16 vCPUs (AMD EPYC).", "optB88-vdW single point on a slab in our DFT code, with a search for lower electronic states, 2 runs (64 to 76 atoms): 19 to 42 s each on 16 vCPUs (AMD EPYC).", "RPBE single point on a slab in our DFT code, with a search for lower electronic states, 2 runs (64 to 76 atoms): 16 to 22 s each on 16 vCPUs (AMD EPYC).", "searches for saddles and their ends with a learned potential, and not DFT (76 atoms): 38 s on one shared H100.", "rev-vdW-DF2 force constants of an adsorbate by finite differences in our DFT code, 2 runs (76 atoms): 325 to 1,125 s each on 16 vCPUs (AMD EPYC, Intel Xeon)."]}